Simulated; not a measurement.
{"formula": "AgZn(SO4)2", "space_group": "C2/m", "property": "electronic permittivity and Born charges", "method": {"name": "HSE06 perturbation theory, with the ions held, on the structure from r²SCAN, in its magnetic order and averaged over that order's domains", "program": "dft", "known_error": "In our tests of HSE06 on 15 magnetic insulators, beside four in which it gave no value or didn't finish, the electronic permittivity was typically 6% from the measured one, and no crystal's mean error was much over 10%, except in two compounds of Eu, whose values were 20 and 51% too high, but no tested crystal had a moment on a 4d or 5d metal."}, "notes": ["The indices and the reflectance, at normal incidence, hold well below the gap and above the vibrations, and the polarisability is by Clausius and Mossotti's relation. A single permittivity is a mean over directions, and the single index and the reflectance follow from the mean electronic permittivity. The principal indices are listed lowest first, and the birefringence is their spread.", "Tensors have x along a and y in the plane of a and b, and a Born tensor is that of the atom at its site's listed position, with a row for each direction of the field. An element's sites are numbered in the structure's order.", "The structure's stability wasn't tested in HSE06.", "The remaining notes are on the crystal's structure and ground state.", "r²SCAN can choose the wrong magnetic order, or give one to a crystal that really has none."], "caution": "Some of these results are doubtful; see the notes after them.", "values": {"electronic_permittivity": 3.64, "refractive_index": 1.91, "principal_refractive_indices": [1.769, 1.809, 2.123], "birefringence": 0.354, "reflectance_below_the_gap": 0.097, "electronic_polarisability_Å3_per_formula_unit": 16.4, "electronic_permittivity_tensor": [[4.18, 0, 0.59], [0, 3.27, 0], [0.59, 0, 3.46]], "born_charges_e": [{"site": "Ag", "mean": 2.48, "tensor": [[3.05, 0, 0.04], [0, 2.08, 0], [0.72, 0, 2.31]]}, {"site": "Zn", "mean": 2.68, "tensor": [[2.45, 0, 0.78], [0, 2.56, 0], [-0.53, 0, 3.05]]}, {"site": "S", "mean": 4.45, "tensor": [[4.59, 0, 1.78], [0, 4.59, 0], [0.1, 0, 4.16]]}, {"site": "O1", "mean": -1.6, "tensor": [[-1.92, 0, 0.29], [0, -1.0, 0], [0.9, 0, -1.89]]}, {"site": "O2", "mean": -1.71, "tensor": [[-2.26, 0, -1.82], [0, -0.78, 0], [-0.99, 0, -2.08]]}, {"site": "O3", "mean": -1.86, "tensor": [[-1.58, -1.12, -0.33], [-0.93, -2.57, -0.04], [-0.05, -0.16, -1.43]]}]}, "structure": {"cell": {"a": 8.066, "b": 5.295, "c": 6.884, "beta": 92.79}, "sites": [["Ag", "2a", 0, 0, 0], ["Zn", "2c", 0, 0, 0.5], ["S", "4i", 0.3478, 0, 0.2678], ["O", "4i", 0.2392, 0, 0.4307], ["O", "4i", 0.2575, 0, 0.075], ["O", "8j", 0.0443, 0.2711, 0.7226]], "relaxed_in": "r²SCAN", "starting_structure": "a calculated one, made by putting other elements into a structure from the Materials Project or the Crystallography Open Database and relaxing it with the learned potential PET-OMat"}, "ground_state": {"method": "r²SCAN", "program": "dft", "energy_above_hull_meV_per_atom": 7, "magnetic_order": "antiferromagnetic"}, "notes_on_the_results": {"notes": ["Where the gap without exact exchange is narrow or closed, as it is here, HSE06's electronic permittivity can be far off.", "The remaining notes are on the crystal's structure and ground state.", "Without a U, the gap in r²SCAN of a compound with moments on an open d shell can be several times too narrow."]}, "run_times": {"this_property": ["HSE06 single point (24 atoms, 30 k-points, spin-polarised): 40 s on 16 vCPUs (AMD EPYC).", "HSE06 DFPT permittivity and Born charges with their ground state (24 atoms, 30 k-points, further k-points of its own for the field's response, spin-polarised): 8.7 min on 32 vCPUs (AMD EPYC).", "Together these used 4.8 vCPU-hours."]}}